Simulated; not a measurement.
{"formula": "Mn2FeSbO6", "space_group": "P2_1/c", "property": "Raman spectrum", "method": {"name": "harmonic modes at Γ, from force constants by displacements in r²SCAN+U, and Raman tensors by perturbation theory in PBEsol, with Placzek's formula for a powder's areas at 532 nm and 300 K, off resonance", "program": "The DFT code, with our own scripts for the modes, their symmetries and their areas", "known_error": "In our tests on 11 magnets with a gap, ten of them with a U, half of 62 measured Raman lines were met within 1.2%, and nine in ten within 3.8%."}, "notes": ["Strongest means of largest area. Widths aren't calculated, and a narrow line may stand taller.", "At third order the DFT code takes a magnet only in a GGA without a U, whose gap is usually far too narrow, and the response may then be several times too large. So the lines' areas, the permittivity and any longitudinal frequency are unsettled, and nothing that rests on them counts as a value.", "Only a few kinds of bond are examined in naming a mode's motion, so it may also stretch others.", "The magnetic order has less symmetry than the atoms, and the modes are averaged over its domains, so any splitting that it causes is left out.", "Scattering by magnons is left out.", "The values leave out spin–orbit coupling.", "The remaining notes are on the crystal's structure and ground state.", "A real form can lie above another if it is made at high pressure or temperature. DFT can also misrank two forms, as r²SCAN puts rutile above anatase, and hcp Co above bcc.", "In our tests on oxides, the gap in r²SCAN with a U missed measured ones by 0.5 eV on average, and was about as often too wide as too narrow.", "r²SCAN+U can choose the wrong magnetic order, or give one to a crystal that really has none."], "caution": "Some of these results are doubtful; see the notes after them.", "values": {"lines_allowed_by_symmetry": 24, "strongest_line_cm-1": null, "strongest_line_percent_of_area": null, "strongest_line_efficiency_1e-9_per_cm_per_sr": null, "total_efficiency_1e-9_per_cm_per_sr": null, "lines": [{"frequency_cm-1": 127, "symmetry": "Ag", "area_percent_of_strongest": null, "kinetic_energy_and_motion": "Mn 70%, O 30%"}, {"frequency_cm-1": 132, "symmetry": "Ag", "area_percent_of_strongest": null, "kinetic_energy_and_motion": "Mn 74%, O 26%"}, {"frequency_cm-1": 156, "symmetry": "Bg", "area_percent_of_strongest": null, "kinetic_energy_and_motion": "Mn 78%, O 22%"}, {"frequency_cm-1": 170, "symmetry": "Ag", "area_percent_of_strongest": null, "kinetic_energy_and_motion": "Mn 69%, O 31%"}, {"frequency_cm-1": 174, "symmetry": "Bg", "area_percent_of_strongest": null, "kinetic_energy_and_motion": "Mn 61%, O 39%"}, {"frequency_cm-1": 206, "symmetry": "Bg", "area_percent_of_strongest": null, "kinetic_energy_and_motion": "Mn 71%, O 29%"}, {"frequency_cm-1": 210, "symmetry": "Bg", "area_percent_of_strongest": null, "kinetic_energy_and_motion": "Mn 65%, O 35%"}, {"frequency_cm-1": 255, "symmetry": "Ag", "area_percent_of_strongest": null, "kinetic_energy_and_motion": "Mn 55%, O 45%"}, {"frequency_cm-1": 264, "symmetry": "Bg", "area_percent_of_strongest": null, "kinetic_energy_and_motion": "O 93%"}, {"frequency_cm-1": 269, "symmetry": "Ag", "area_percent_of_strongest": null, "kinetic_energy_and_motion": "O 78%, Mn 22%"}, {"frequency_cm-1": 311, "symmetry": "Ag", "area_percent_of_strongest": null, "kinetic_energy_and_motion": "O 95%"}, {"frequency_cm-1": 332, "symmetry": "Bg", "area_percent_of_strongest": null, "kinetic_energy_and_motion": "O 92%"}, {"frequency_cm-1": 400, "symmetry": "Bg", "area_percent_of_strongest": null, "kinetic_energy_and_motion": "O 96%"}, {"frequency_cm-1": 416, "symmetry": "Ag", "area_percent_of_strongest": null, "kinetic_energy_and_motion": "O 97%"}, {"frequency_cm-1": 443, "symmetry": "Ag", "area_percent_of_strongest": null, "kinetic_energy_and_motion": "O 99%"}, {"frequency_cm-1": 459, "symmetry": "Ag", "area_percent_of_strongest": null, "kinetic_energy_and_motion": "O 99%"}, {"frequency_cm-1": 466, "symmetry": "Bg", "area_percent_of_strongest": null, "kinetic_energy_and_motion": "O 97%"}, {"frequency_cm-1": 486, "symmetry": "Bg", "area_percent_of_strongest": null, "kinetic_energy_and_motion": "O 99%"}, {"frequency_cm-1": 521, "symmetry": "Ag", "area_percent_of_strongest": null, "kinetic_energy_and_motion": "O 100%; stretches Sb–O"}, {"frequency_cm-1": 549, "symmetry": "Ag", "area_percent_of_strongest": null, "kinetic_energy_and_motion": "O 100%; stretches Sb–O"}, {"frequency_cm-1": 550, "symmetry": "Bg", "area_percent_of_strongest": null, "kinetic_energy_and_motion": "O 100%; stretches Sb–O"}, {"frequency_cm-1": 642, "symmetry": "Bg", "area_percent_of_strongest": null, "kinetic_energy_and_motion": "O 98%; stretches Sb–O and Fe–O"}, {"frequency_cm-1": 707, "symmetry": "Bg", "area_percent_of_strongest": null, "kinetic_energy_and_motion": "O 100%; stretches Sb–O and Fe–O"}, {"frequency_cm-1": 707, "symmetry": "Ag", "area_percent_of_strongest": null, "kinetic_energy_and_motion": "O 100%; stretches Sb–O and Fe–O"}], "optical_modes_by_where_symmetry_allows_them": {"Raman": "12Ag + 12Bg", "infrared": "17Au + 16Bu"}, "mean_electronic_permittivity_in_PBEsol": null}, "structure": {"cell": {"a": 5.24, "b": 5.396, "c": 9.255, "beta": 124.11}, "sites": [["Mn", "4e", 0.2337, 0.0491, 0.7464], ["Fe", "2a", 0, 0, 0], ["Sb", "2d", 0.5, 0, 0.5], ["O", "4e", 0.128, 0.19, 0.4398], ["O", "4e", 0.2478, 0.6946, 0.4322], ["O", "4e", 0.3766, 0.0581, 0.2552]], "relaxed_in": "r²SCAN+U (U = 1.7 eV on Mn and 2.5 eV on Fe)", "starting_structure": "a calculated one from the Materials Project"}, "ground_state": {"method": "r²SCAN+U", "program": "dft", "energy_above_hull_meV_per_atom": 40, "magnetic_order": "antiferromagnetic"}, "notes_on_the_results": {"notes": ["By the unsettled areas, the line of largest area, at 416 cm⁻¹ and of symmetry Ag, has an efficiency of 44596 × 10⁻⁹ per cm and steradian, and 23% of the area of all the lines. Together, they have 192013 × 10⁻⁹ per cm and steradian.", "The line at 311 cm⁻¹ is 77% as strong as the strongest, so the calculation's error could make them change places.", "In the vibration at 416 cm⁻¹, with the largest move of an atom taken as 0.1 Å, the first-order changes of length include 0.00 to +0.02 Å for Sb–O (1.98 to 2.00 Å long, and changing most at 1.98), +0.02 to +0.05 Å for Fe–O (1.99 to 2.08 Å long, and changing most at 2.08) and −0.10 to +0.07 Å for Mn–O (2.13 to 2.52 Å long, and changing most at 2.13).", "For the three strongest lines by the unsettled areas, the sites with at least 15% of the kinetic energy are: O3 (58%), O2 (23%) and O1 (17%) in the Ag line at 416 cm⁻¹; O3 (52%) and O1 (28%) in the Ag line at 311 cm⁻¹; O3 (37%), O2 (28%) and Mn (22%) in the Ag line at 269 cm⁻¹. An element's sites are numbered in the structure's order.", "The Raman tensors hadn't quite settled with the k-points and the real-space grids. The DFT code bounds their error by 15% of the largest entry, and a strength goes as their square.", "With a least direct gap of only 0.44 eV in PBEsol, the Raman strengths are rough, and in our test a gap of 1.2 eV gave ZnO the wrong strongest line. They grow fast as a gap narrows, so any error in the gap shows in them, and a laser of 2.33 eV that is near the real gap, or above it, gives other strengths, by resonance.", "A separate calculation of its harmonic spectrum, by frozen waves, found no imaginary mode at its own wavevectors.", "The remaining notes are on the crystal's structure and ground state.", "The crystal lies 40 meV per atom above another structure of this formula, one from the Materials Project in space group R3.", "In rougher runs, whose k-points may differ, another magnetic order lies only 2.6 meV per Mn or Fe atom above the one that is given, and has a gap in r²SCAN+U that is about 0.3 eV narrower."]}, "run_times": {"this_property": ["r²SCAN+U finite-difference Γ-point phonons with their ground state (40 atoms, 36 k-points, spin-polarised): 2.1 h on 16 vCPUs (AMD EPYC).", "PBEsol single point, 2 runs (40 atoms, spin-polarised): 11 s (3×3×3 k-mesh) and 45 s (96 k-points) on 16 vCPUs (Intel Xeon).", "PBEsol DFPT Raman tensors and χ⁽²⁾ with their ground state (40 atoms, 3×3×3 k-mesh, 6×6×6 k-mesh for the field's response in a reduced basis, spin-polarised): 7.0 h on 32 vCPUs (Intel Xeon).", "PBEsol single point with band energies, 3 runs (40 atoms, 96 k-points, spin-polarised): from 69 s (bands at 15 k-points) to 2.5 min (bands at 174 k-points) on 16 vCPUs (Intel Xeon), summing to 5.1 min.", "Together these used 258 vCPU-hours."]}}